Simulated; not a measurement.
{"formula": "MgTiO3", "space_group": "R-3", "property": "the optical frequencies, with the atoms that move in each", "method": {"name": "lattice dynamics at Γ, starting from the crystal as relaxed in r²SCANh", "program": "our DFT code", "run_in": "r²SCANh", "as_run": ["Our DFT code calculated the vibrations at Γ by perturbation theory in r²SCANh, for the relaxed crystal. The force constants come from a coarser k-mesh than usual, and are corrected by the change that r²SCAN shows between the two."], "in_general": "The harmonic frequencies at the zone centre of the primitive cell are calculated in the ground state's own method and magnetic order, for a metal or an insulator. They leave out the longitudinal shift, anharmonicity and the rest of the zone, so they can't show that a crystal is stable. Against 15 or more crystals' measurements, r²SCAN's and HSE06's highest frequency was typically 2 or 3% off, more if soft. Our DFT code gives the force constants, or VASP the forces on displaced atoms, from which our own scripts take them. The scripts impose the crystal's symmetry and the acoustic sum rule, and find the modes."}, "notes": ["Our DFT code calculated the vibrations at Γ by perturbation theory in r²SCANh, for the relaxed crystal. The force constants come from a coarser k-mesh than usual, and are corrected by the change that r²SCAN shows between the two."], "structure": {"cell": {"a": 5.04, "c": 13.843}, "sites": [["Mg", "6c", 0, 0, 0.1453], ["Ti", "6c", 0, 0, 0.3558], ["O", "18f", 0.0176, 0.3719, 0.9201]], "relaxed_in": "r²SCANh", "starting_structure": "a measured one from the Crystallography Open Database"}, "values": {"lowest_optical_vibration_at_Γ_in_cm⁻¹": 230, "highest_vibration_at_Γ_without_the_longitudinal_shift_in_cm⁻¹": 729}, "notes_on_the_results": {"notes": ["Optical vibrations at Γ in cm⁻¹, each with the element that has the largest share of its kinetic energy: 230 (76% Ti), 275 (×2, 41% O), 291 (×2, 85% O), 312 (74% Mg), 314 (56% O), 330 (×2, 53% Mg), 330 (×2, 45% Ti), 358 (×2, 54% Mg), 404 (97% O), 416 (52% O), 453 (×2, 93% O), 495 (×2, 64% O), 502 (99% O), 515 (59% O), 559 (×2, 86% O), 656 (×2, 85% O), 728 (93% O), 729 (98% O). In a polar crystal these are the transverse frequencies.", "Each element's frequency in cm⁻¹, if one of its atoms moved in every primitive cell, all in step, with the other atoms held, as a root mean square over sites and directions: Mg 325, Ti 362 and O 480. The root mean square of all the frequencies at Γ, with the three acoustic ones as zero, is 431 cm⁻¹."]}, "run_times": {"this_calculation": ["Our DFT code, r²SCANh DFPT Γ-point phonons with their ground state (10 atoms, 4×4×4 k-mesh): 3.7 min on 16 vCPUs (Intel Xeon).", "Our DFT code, r²SCAN DFPT Γ-point phonons with their ground state, 2 runs (10 atoms): 1.7 min (4×4×4 k-mesh) and 2.3 min (98 k-points) on 16 vCPUs (Intel Xeon).", "Together these used 2.0 vCPU-hours."]}}